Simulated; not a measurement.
{"material": "amorphous SiO₂/largely crystalline HfO₂ with an oxide layer of 50% Be and 50% Nb", "family": "dipole layers between amorphous silica and largely crystalline hafnia", "design": {"dopant": "Nb", "codopant": "Be", "share": 50}, "added_cations_1e14_per_cm2": {"Be": 3.63, "Nb": 3.63}, "method": "Learned potentials made this structure. NEP89 quenched the two films, and PET-MAD relaxed them, and then, with every mass set to 25 u, melted the middle of the stack at 5000 K, held it at 3200 K for 4.5 ps, cooled it to 1400 K in 9 ps and then to 100 K, and relaxed it. r²SCAN at 500 eV (PAW, Γ point, dipole correction) then relaxed it for up to 12 steps, towards 0.12 eV/Å. Atoms tagged 0 stayed where the potentials put them, and those tagged 2 moved as one body. The undoped stacks' and crystalline oxides' values were calculated beforehand in the DFT code, with the same PAW files. A threshold shift is the vacuum step of a blank, which is the same stack with a layer of HfO₂, less this stack's.", "check_against_measurements": "This method missed its check: for six elements, differences between mean shifts were 0.32 V off, where 0.25 was allowed and predicting no change gives 0.44. That supports a large change's direction, and not its size. The other quantities are unchecked. No measured shift was compared for Be. No measured shift was compared for Nb.", "limits": "There is no silicon channel, gate metal or fixed charge, and the layer was put at the interface by hand. The potentials have no explicit long-range electrostatics. PET-MAD's energies favour large dipoles more than r²SCAN's do, so it probably exaggerates differences between layers. The slab's free faces can set its gap. The melt's height is fixed by an assumed volume for each oxide, which the added thickness mostly repeats.", "note": "This is one small glass. Its step scatters from glass to glass by 0.6 to 1.2 V, depending on the layer, so only the mean of many is a prediction. A state's shares are as the DFT code divides it among the atoms, and another division would give other shares.", "zero_of_the_shifts": "The blank only adds HfO₂ to HfO₂, which should shift nothing, yet its vacuum step lies 0.26 ± 0.05 V from that of the stack with no layer, for an unknown cause. So the zero of these shifts is unsure by about that much, and those from the blank were mostly more negative than the measured ones. This layer's mean shift is negative from the blank and positive from the stack with no layer, so the calculation doesn't show which way it moves a threshold.", "threshold_shift_of_all_cells_V": {"mean": -0.103, "standard_error": 0.074, "cells": 126, "mean_from_the_stack_with_no_layer": 0.166}, "r2SCAN": {"vacuum_step_hafnia_less_silica_eV": -0.532, "slab_gap_eV": 2.932, "highest_filled_state_shares": {"O": 0.95, "Si": 0.0, "Hf": 0.05, "Be": 0.0, "Nb": 0.0}, "lowest_empty_state_shares": {"O": 0.3, "Si": 0.0, "Hf": 0.04, "Be": 0.01, "Nb": 0.65}, "threshold_shift_V": -0.265, "largest_force_left_eV_per_angstrom": 0.074, "dopants": {"Be": {"effective_coordination_number": 3.67, "oxygen_bond_angstrom": 1.622, "share_of_its_oxygens_on_Si": 0.21, "share_of_its_oxygens_on_Hf": 0.5}, "Nb": {"effective_coordination_number": 4.3, "oxygen_bond_angstrom": 1.901, "share_of_its_oxygens_on_Si": 0.22, "share_of_its_oxygens_on_Hf": 0.5}}, "Si_O_Si_bridges": 44, "oxygens_on_one_Si": 8, "O_O_bonds": 0}, "structure_from_the_learned_potentials": {"cell_angstrom": [10.5, 10.5, 29.0], "elements": "O Si O O Si O O O Si O O O Si Si O O Si O O Si Si Si O O O O O O O Si Si O O Si O Si Si O Si O O O O O O O Si O O Si O Si O Si O Si O O O Si O O O Si O O Si Si O O O O O O Hf O O Hf O Hf O Hf O O Hf O O O O O O Hf O O Hf Hf O O Hf O Hf O O O O O O Hf Hf Hf O Hf O Hf Hf O Hf O O O O Hf O O O Hf Hf O O Hf O O O Hf O O Hf O O O Hf O O O O Be O O Nb O O Nb Be O O Nb O O O Be O O O O Nb Be", "tags": "1110100111100111100000000110110111001101000010001111101001101001000010112221222212112121221121211111221121111122211211221122122112221211122212211111111111111111111111", "positions_angstrom": [[0.458, 8.886, 12.5], [9.662, 9.77, 12.142], [5.921, 6.086, 9.31], [5.727, 4.44, 7.496], [1.831, 8.227, 11.931], [9.86, 3.636, 6.096], [4.069, 10.345, 7.835], [7.49, 7.681, 10.475], [0.712, 1.74, 11.996], [6.815, 3.794, 9.817], [4.734, 7.965, 10.223], [3.89, 1.062, 5.492], [5.192, 7.603, 6.28], [6.037, 0.821, 11.053], [0.721, 5.029, 10.304], [3.167, 5.868, 9.414], [1.569, 6.194, 9.524], [2.062, 2.992, 5.845], [9.553, 6.292, 6.254], [6.739, 4.906, 8.654], [4.602, 10.347, 6.29], [10.162, 10.208, 6.722], [0.714, 2.523, 8.033], [4.682, 3.587, 5.408], [3.867, 2.398, 7.751], [5.83, 7.442, 12.567], [2.159, 1.233, 12.475], [0.279, 1.008, 5.925], [8.883, 2.218, 9.349], [8.443, 8.608, 9.556], [3.622, 2.554, 6.131], [2.185, 7.192, 13.156], [4.72, 0.944, 12.016], [6.076, 8.167, 11.155], [6.201, 0.14, 6.457], [4.479, 6.776, 9.124], [9.516, 4.461, 16.403], [0.652, 1.522, 10.407], [4.22, 1.172, 8.777], [3.151, 0.93, 9.984], [7.399, 4.626, 5.52], [4.439, 8.884, 5.582], [8.222, 4.952, 7.967], [5.248, 6.187, 5.486], [5.653, 1.231, 9.519], [1.017, 6.368, 7.962], [5.783, 4.693, 5.904], [9.318, 7.638, 8.59], [10.351, 5.759, 12.719], [10.397, 4.548, 11.635], [2.949, 9.385, 11.749], [3.242, 0.474, 11.546], [8.464, 9.265, 13.123], [8.778, 4.847, 6.421], [6.39, 9.768, 11.252], [7.301, 9.563, 6.96], [8.658, 9.953, 6.181], [0.622, 3.297, 12.38], [1.371, 1.147, 16.776], [10.303, 7.266, 7.346], [7.29, 1.785, 11.424], [10.142, 0.188, 8.276], [4.367, 7.405, 7.651], [7.987, 2.937, 10.488], [7.586, 9.566, 8.562], [0.325, 8.695, 6.692], [10.347, 1.604, 9.044], [0.586, 2.57, 6.417], [8.918, 3.997, 11.295], [6.732, 8.081, 6.557], [9.297, 9.541, 10.591], [1.506, 7.514, 10.499], [8.746, 9.474, 21.577], [5.247, 6.752, 21.777], [1.748, 8.226, 23.162], [9.621, 7.188, 17.882], [3.489, 1.83, 23.586], [10.494, 0.389, 22.056], [5.24, 4.222, 21.58], [10.494, 5.638, 22.063], [6.949, 0.332, 19.884], [5.249, 8.225, 23.167], [9.775, 2.987, 15.747], [5.763, 2.733, 13.691], [6.995, 0.388, 22.063], [3.388, 10.049, 17.791], [6.993, 1.827, 23.591], [5.979, 9.007, 14.787], [10.497, 9.521, 23.529], [1.745, 6.751, 21.774], [7.572, 1.022, 15.069], [1.727, 3.246, 16.532], [1.744, 1.502, 21.77], [9.594, 5.81, 15.466], [8.741, 2.974, 23.167], [1.679, 4.605, 19.257], [6.178, 3.32, 16.285], [8.384, 8.24, 15.875], [3.902, 6.517, 17.936], [1.501, 4.903, 15.024], [1.741, 2.973, 23.164], [7.0, 9.521, 23.54], [8.428, 1.289, 17.458], [1.944, 2.672, 18.655], [3.496, 7.082, 23.586], [8.149, 4.71, 17.272], [3.599, 5.157, 19.857], [5.455, 4.027, 19.485], [5.189, 6.918, 14.38], [4.376, 9.743, 16.119], [10.493, 1.827, 23.587], [3.495, 5.638, 22.061], [8.746, 6.752, 21.775], [8.72, 4.581, 19.324], [1.865, 0.655, 18.812], [8.744, 1.504, 21.774], [0.356, 7.749, 19.141], [0.037, 0.386, 19.829], [3.499, 9.524, 23.538], [10.498, 7.079, 23.591], [9.813, 0.068, 15.421], [6.317, 1.621, 17.41], [5.252, 9.472, 21.581], [5.245, 1.5, 21.777], [7.301, 2.975, 19.178], [8.748, 8.225, 23.164], [6.994, 5.637, 22.065], [2.778, 4.719, 17.45], [2.533, 9.791, 15.115], [3.494, 0.388, 22.06], [6.984, 4.27, 23.541], [1.751, 9.473, 21.577], [3.464, 0.363, 20.025], [5.241, 2.976, 23.166], [4.926, 2.307, 18.612], [10.467, 5.714, 19.956], [5.063, 9.796, 19.361], [8.735, 4.224, 21.583], [6.998, 7.078, 23.592], [1.741, 4.222, 21.58], [8.753, 1.379, 19.429], [10.486, 4.27, 23.537], [3.49, 4.273, 23.538], [4.705, 7.908, 19.073], [6.223, 5.56, 15.322], [9.544, 7.253, 16.312], [9.878, 3.008, 19.552], [9.997, 0.812, 12.548], [4.888, 3.839, 14.818], [5.123, 1.036, 15.64], [4.159, 7.536, 16.121], [0.799, 6.333, 14.28], [6.165, 1.566, 14.621], [5.492, 5.26, 17.852], [5.945, 10.078, 17.524], [0.94, 9.83, 16.041], [0.864, 9.344, 17.917], [4.17, 5.297, 13.859], [3.316, 3.01, 15.365], [6.592, 4.832, 16.726], [7.005, 5.388, 19.997], [0.47, 7.881, 15.52], [1.942, 6.798, 18.647], [0.217, 4.503, 17.529], [7.798, 9.564, 14.841], [9.022, 1.5, 15.935]]}, "structure_after_r2SCAN": {"cell_angstrom": [10.5, 10.5, 29.0], "elements": "O Si O O Si O O O Si O O O Si Si O O Si O O Si Si Si O O O O O O O Si Si O O Si O Si Si O Si O O O O O O O Si O O Si O Si O Si O Si O O O Si O O O Si O O Si Si O O O O O O Hf O O Hf O Hf O Hf O O Hf O O O O O O Hf O O Hf Hf O O Hf O Hf O O O O O O Hf Hf Hf O Hf O Hf Hf O Hf O O O O Hf O O O Hf Hf O O Hf O O O Hf O O Hf O O O Hf O O O O Be O O Nb O O Nb Be O O Nb O O O Be O O O O Nb Be", "tags": "1110100111100111100000000110110111001101000010001111101001101001000010112221222212112121221121211111221121111122211211221122122112221211122212211111111111111111111111", "positions_angstrom": [[0.516, 8.989, 12.418], [9.699, 9.85, 12.096], [5.928, 6.097, 9.293], [5.727, 4.44, 7.496], [1.879, 8.312, 11.852], [9.86, 3.636, 6.096], [4.069, 10.345, 7.835], [7.503, 7.698, 10.468], [0.744, 1.811, 11.968], [6.825, 3.809, 9.825], [4.744, 7.962, 10.221], [3.89, 1.062, 5.492], [5.192, 7.603, 6.28], [6.052, 0.864, 11.025], [0.709, 5.114, 10.308], [3.17, 5.87, 9.416], [1.581, 6.239, 9.516], [2.062, 2.992, 5.845], [9.553, 6.292, 6.254], [6.739, 4.906, 8.654], [4.602, 10.347, 6.29], [10.162, 10.208, 6.722], [0.714, 2.523, 8.033], [4.682, 3.587, 5.408], [3.867, 2.398, 7.751], [5.893, 7.539, 12.566], [2.182, 1.297, 12.465], [0.279, 1.008, 5.925], [8.893, 2.234, 9.347], [8.455, 8.623, 9.552], [3.622, 2.554, 6.131], [2.218, 7.254, 13.045], [4.755, 1.024, 12.007], [6.092, 8.208, 11.135], [6.201, 0.14, 6.457], [4.479, 6.776, 9.124], [9.628, 4.642, 16.361], [0.684, 1.542, 10.386], [4.22, 1.172, 8.777], [3.164, 0.982, 9.985], [7.399, 4.626, 5.52], [4.439, 8.884, 5.582], [8.222, 4.952, 7.967], [5.248, 6.187, 5.486], [5.663, 1.258, 9.49], [1.017, 6.368, 7.962], [5.783, 4.693, 5.904], [9.318, 7.638, 8.59], [10.339, 5.836, 12.708], [10.402, 4.619, 11.64], [3.014, 9.455, 11.718], [3.277, 0.546, 11.548], [8.526, 9.352, 13.096], [8.778, 4.847, 6.421], [6.386, 9.81, 11.191], [7.301, 9.563, 6.96], [8.658, 9.953, 6.181], [0.67, 3.369, 12.338], [1.473, 1.337, 16.696], [10.303, 7.266, 7.346], [7.317, 1.802, 11.41], [10.142, 0.188, 8.276], [4.367, 7.405, 7.651], [8.009, 2.964, 10.491], [7.586, 9.566, 8.562], [0.325, 8.695, 6.692], [10.347, 1.604, 9.044], [0.586, 2.57, 6.417], [8.938, 4.025, 11.29], [6.732, 8.081, 6.557], [9.303, 9.585, 10.559], [1.547, 7.611, 10.414], [8.833, 9.658, 21.508], [5.334, 6.935, 21.707], [1.835, 8.41, 23.093], [9.764, 7.406, 17.813], [3.576, 2.014, 23.517], [10.581, 0.573, 21.987], [5.327, 4.406, 21.51], [10.581, 5.822, 21.994], [7.052, 0.532, 19.805], [5.336, 8.409, 23.098], [9.864, 3.176, 15.689], [5.902, 2.97, 13.628], [7.082, 0.571, 21.994], [3.526, 10.332, 17.692], [7.08, 2.011, 23.522], [6.119, 9.223, 14.724], [10.584, 9.705, 23.46], [1.832, 6.935, 21.705], [7.739, 1.245, 14.97], [1.872, 3.446, 16.475], [1.831, 1.686, 21.701], [9.689, 5.993, 15.427], [8.828, 3.158, 23.098], [1.782, 4.805, 19.187], [6.328, 3.509, 16.25], [8.503, 8.413, 15.826], [4.023, 6.715, 17.901], [1.596, 5.051, 14.948], [1.828, 3.157, 23.094], [7.087, 9.705, 23.47], [8.566, 1.464, 17.394], [2.07, 2.876, 18.584], [3.584, 7.265, 23.517], [8.278, 4.899, 17.25], [3.71, 5.349, 19.788], [5.555, 4.205, 19.427], [5.378, 7.107, 14.431], [4.516, 9.969, 16.043], [10.58, 2.01, 23.518], [3.582, 5.822, 21.992], [8.833, 6.936, 21.706], [8.821, 4.761, 19.296], [1.986, 0.864, 18.74], [8.831, 1.688, 21.705], [0.479, 7.949, 19.09], [0.141, 0.567, 19.75], [3.586, 9.707, 23.468], [10.585, 7.263, 23.521], [9.933, 0.226, 15.355], [6.453, 1.806, 17.37], [5.339, 9.656, 21.512], [5.332, 1.684, 21.708], [7.412, 3.158, 19.123], [8.835, 8.409, 23.095], [7.081, 5.821, 21.995], [2.896, 4.928, 17.379], [2.658, 9.973, 15.044], [3.581, 0.572, 21.991], [7.072, 4.453, 23.472], [1.838, 9.656, 21.507], [3.547, 0.535, 19.961], [5.328, 3.159, 23.096], [5.043, 2.467, 18.554], [10.563, 5.918, 19.884], [5.176, 10.011, 19.295], [8.822, 4.408, 21.514], [7.086, 7.261, 23.522], [1.828, 4.406, 21.511], [8.874, 1.568, 19.371], [10.574, 4.453, 23.468], [3.577, 4.456, 23.468], [4.796, 8.133, 19.011], [6.427, 5.747, 15.305], [9.682, 7.445, 16.254], [10.001, 3.198, 19.488], [10.01, 0.898, 12.499], [5.035, 4.035, 14.806], [5.291, 1.249, 15.561], [4.329, 7.76, 16.112], [0.853, 6.468, 14.219], [6.334, 1.802, 14.56], [5.597, 5.431, 17.791], [6.072, 10.267, 17.453], [1.077, 10.015, 15.986], [1.039, 9.524, 17.859], [4.29, 5.53, 13.938], [3.465, 3.187, 15.332], [6.742, 5.017, 16.706], [7.094, 5.572, 19.932], [0.604, 8.047, 15.446], [2.059, 6.992, 18.602], [0.348, 4.696, 17.458], [7.94, 9.767, 14.821], [9.145, 1.693, 15.868]]}, "run_times": ["melt and quench of 2 cells with the learned potential PET-MAD, 64 runs (166 atoms): 3,505 to 8,430 s each on 4 vCPUs (AMD EPYC).", "r²SCAN relaxation, 128 runs (166 atoms): 115 to 928 s each on 16 vCPUs (AMD EPYC, Intel Xeon).", "HSE06 single point, 4 runs (166 atoms): 408 to 660 s each on 16 vCPUs (AMD EPYC, Intel Xeon)."]}